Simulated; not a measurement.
{"formula": "Nb4SnB2S", "space_group": "P-6m2", "property": "relaxed structure and formation energy", "method": {"name": "r²SCAN", "program": "dft", "known_error": "On alloys and other crystals with few anions or none in our tests, it missed measured formation enthalpies by 0.05 eV per atom and volumes by 1.5% on average. Its competing phases and elements may have used any of our builds. Put on one zero, their energies agreed within 0.13 meV per atom in nine of ten, but about one magnetic run in fifty ended in another state."}, "notes": ["A learned potential took the relaxation's first steps, and DFT finished it. No distortion of lower symmetry was looked for, except any that an order of spins or orbitals brings, so the crystal may be unstable against one.", "The values with spin–orbit coupling rest on a further run, with no atom moved. All the others leave it out.", "The hull is built from a list of measured and predicted phases of these elements, in the same method. Most of those were relaxed by a learned potential and then loosely by DFT, which in a few left the potential's cell as it was.", "In our tests the cohesive energies of 22 transition metals missed by 0.4 eV per atom on average, and a compound carries its elements' errors in proportion.", "The states at the Fermi level are averaged over about 0.1 eV.", "A label such as Nb1 counts that element's sites, in the structure's order.", "Our list of phases has no other structure of this formula, so none was compared."], "structure": {"cell": {"a": 3.338, "c": 12.718}, "sites": [["Nb", "2g", 0, 0, 0.365], ["Nb", "2h", "1/3", "2/3", 0.1789], ["Sn", "1a", 0, 0, 0], ["B", "2i", "2/3", "1/3", 0.2695], ["S", "1d", "1/3", "2/3", 0.5]], "relaxed_in": "r²SCAN", "before_relaxation": {"source": "a calculated one from the Open Quantum Materials Database", "space_group": "P-6m2", "cell": {"a": 3.336, "c": 12.828}, "sites": [["Nb", "2g", 0, 0, 0.3656], ["Nb", "2h", "1/3", "2/3", 0.1784], ["Sn", "1a", 0, 0, 0], ["B", "2i", "2/3", "1/3", 0.2695], ["S", "1d", "1/3", "2/3", 0.5]]}}, "values": {"formation_energy_eV_per_atom": -0.76, "energy_above_hull_meV_per_atom": 3, "cohesive_energy_eV_per_atom": 6.3, "band_gap_eV": 0.0, "states_at_fermi_level_per_eV_per_atom": 0.37, "unenhanced_sommerfeld_coefficient_mJ_per_K2_per_mol_of_atoms": 0.87, "density_g_per_cm3": 7.36, "volume_Å3_per_atom": 15.34, "magnetic_order": "none", "formation_energy_with_spin_orbit_eV_per_atom": -0.76, "band_gap_with_spin_orbit_eV": 0.0, "states_at_fermi_level_with_spin_orbit_per_eV_per_atom": 0.37, "dimensions_of_bonding": 3, "is_polar": false, "nearest_neighbours_Å": {"Nb–B": 2.25, "Nb–S": 2.58, "Nb–Sn": 2.98}, "neighbours": {"Nb1": "3 B at 2.28 Å, 3 S at 2.58 Å and 10 Nb (3 at 3.05, 6 at 3.34 and 1 at 3.43 Å) [NbB₃S₃ octahedron, angles 81 to 94°]", "Nb2": "3 B at 2.25 Å, 3 Sn at 2.98 Å and 9 Nb (3 at 3.05 and 6 at 3.34 Å)", "Sn": "6 Nb at 2.98 Å and 6 Sn at 3.34 Å [anticuboctahedron]", "B": "6 Nb (3 at 2.25 and 3 at 2.28 Å)", "S": "6 Nb at 2.58 Å"}, "lowest_mixture_of_other_formulas": [{"formula": "Nb2BS", "space_group": "P6_3/mmc", "share_of_atoms": 0.5, "formation_energy_eV_per_atom": -1.017, "structure_is_from": "the Materials Project"}, {"formula": "NbB", "space_group": "Cmcm", "share_of_atoms": 0.25, "formation_energy_eV_per_atom": -0.851, "structure_is_from": "the Materials Project"}, {"formula": "Nb6Sn5", "space_group": "Immm", "share_of_atoms": 0.196, "formation_energy_eV_per_atom": -0.183, "structure_is_from": "the Materials Project"}, {"formula": "NbSn2", "space_group": "Fddd", "share_of_atoms": 0.054, "formation_energy_eV_per_atom": -0.114, "structure_is_from": "the Materials Project"}], "energy_above_that_mixture_meV_per_atom": 3}, "notes_on_the_results": {"notes": ["Through its 3 S, Nb1 shares a face with 1 Nb, and corners with 12 Nb (Nb–S–Nb 81 to 136°). That count leaves out Sn and B.", "The formation energy is relative to bcc Nb, grey Sn, α-rhombohedral B and orthorhombic S₈.", "No lower state came from starting with parallel spins."]}, "run_times": {"relaxation_and_ground_state": ["The learned potential PET-MAD, first guess at the structure, which DFT may not use (8 atoms): 15 s on 4 vCPUs (AMD EPYC).", "r²SCAN single point, 5 runs (8 atoms): from 5 s (363 k-points, light settings) to 11 s (900 k-points) on 4 vCPUs (AMD EPYC), summing to 40 s.", "r²SCAN relaxation (8 atoms, 363 k-points, 5 steps): 9 s on 4 vCPUs (AMD EPYC).", "r²SCAN relaxation (8 atoms, 900 k-points, 3 steps): 11 s on 16 vCPUs (AMD EPYC).", "r²SCAN single point with band energies (8 atoms, 432 k-points, bands at 184 k-points): 17 s on 4 vCPUs (AMD EPYC).", "r²SCAN single point with density of states (8 atoms, 243 k-points, 1,944-point k-mesh for the density of states): 13 s on 4 vCPUs (AMD EPYC).", "r²SCAN+SOC single point with density of states (8 atoms, 243 k-points, 1,944-point k-mesh for the density of states): 19 s on 16 vCPUs (AMD EPYC).", "Together these used 14 vCPU-minutes."]}}